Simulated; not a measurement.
{"formula": "NpP", "space_group": "Fm-3m", "property": "magnetic ground state among collinear orders", "method": {"name": "r²SCAN", "program": "dft", "known_error": "On compounds of Ce, Yb and the actinides in our tests, it told rightly whether a magnet has a net moment or is an antiferromagnet in 29 of 41, and gave moments to 30 of 43 that have no magnetic order."}, "notes": ["The moments are spins alone, and a site's is that within a sphere whose radius is about 0.4 of its atom's shortest bond.", "The values with spin–orbit coupling rest on a further run, with no atom moved and the spins started along c. All the others leave it out.", "The polarisation is averaged over about 0.1 eV.", "A partly filled 5f shell has several states in r²SCAN, and a calculation can end in one that is up to 0.1 eV per atom above the lowest, with another gap and another ranking of the magnetic orders. In our tests, r²SCAN's volumes for metals with moments on uranium, plutonium or americium ran from 6% too small to 15% too large.", "The moments on neptunium are the spins alone, without the orbital moment, which opposes the spin and is usually as large or larger. The real moments on neptunium, and their order, may be quite different, and in many such metals they vanish.", "The fillings of the 5f orbitals in these states weren't compared, so some of the difference between them may not be a coupling of the spins.", "DFT can miss strong correlation in the 5f bands of neptunium, so the real states at the Fermi level may be quite different.", "r²SCAN can give a metal moments that are too large, or that the real one lacks, and can choose the wrong order."], "caution": "Some of these results are doubtful; see the notes after them.", "structure": {"cell": {"a": 5.76}, "sites": [["Np", "4a", 0, 0, 0], ["P", "4b", 0.5, 0.5, 0.5]], "relaxed_in": "r²SCAN", "starting_structure": "a calculated one from the Materials Project"}, "values": {"magnetic_order": "ferromagnetic", "kind_of_order_is_decided_in_this_method": false, "net_moment_μB_per_formula_unit": 3.88, "magnetisation_T": 0.95, "site_moments_μB": {"Np": 3.52, "P": -0.12}, "spin_polarisation_at_fermi_level_percent": 48, "with_spin_orbit": {"sizes_of_spin_moments_μB": {"Np": 3.33}, "net_spin_moment_μB_per_formula_unit": 3.68}, "without_it_on_the_same_k_points": {"sizes_of_spin_moments_μB": {"Np": 3.52}, "net_spin_moment_μB_per_formula_unit": 3.87}, "list_of_orders_from_another_structure_or_filling": [{"order": "spins opposed in 2/3 of the Np–Np pairs at 4.03 Å and 1/3 at 5.70 Å", "energy_meV_per_magnetic_atom": -103}, {"order": "parallel spins", "energy_meV_per_magnetic_atom": 0}, {"order": "spins opposed in 2/3 of the Np–Np pairs at 4.03 Å and none at 5.70 Å", "energy_meV_per_magnetic_atom": 31}, {"order": "spins opposed in half of the Np–Np pairs at 4.03 Å and all at 5.70 Å", "energy_meV_per_magnetic_atom": 42}]}, "measured": ["The measured magnetic order is antiferromagnetic, in a 3+, 3- sequence, by neutron diffraction and Mössbauer spectroscopy, on a polycrystal, at low temperature (Aldred et al., Physical Review B, 1974).", "A real order can be non-collinear, or repeat over a longer distance than any of the few arrangements that are calculated.", "Measured: ordered moment 1.8 μB (NaCl type, for Np, smaller of two moments in 3+3- structure).", "Measured: ordered moment 2.2 μB (for Np).", "Measured: ordered moment 2.3 μB (NaCl type, for Np, larger of two moments in 3+3- structure)."], "ground_state": {"method": "r²SCAN", "program": "dft", "energy_above_hull_meV_per_atom": 0}, "notes_on_the_results": {"notes": ["Opposed spins lay about as low or lower in the rougher runs, and that order may not have been relaxed in the structure by which parallel spins then gained, so the kind of order isn't decided.", "By their coarse meshes of k-points, the list's energies can be several meV off.", "This is the lowest state found from four collinear starts. The list's distances and energies, per Np, are from rougher runs with fewer k-points, on the structure to which parallel spins first relaxed. With the two compared states relaxed and with the full k-points, the best other state lies 34 meV per Np higher. The best other state turns over less often than the simplest orders do, as with two layers up and two down. Against parallel spins, one of the simplest lies at +174 meV per Np with the full k-points, and any that had only a rougher run may lie lower.", "Parallel spins gain 144 meV per Np by a distortion that changes the crystal's symmetry, to which an opposed order led, and the comparison allows for that. Much of that gain may come from another filling of the f orbitals, and not from the atoms' moves.", "A distortion to a lower symmetry strains the crystal by up to 0.9%, which is averaged out in the structure that is given.", "The list is from before parallel spins gained 144 meV per Np, so its differences hold much of that gain, and aren't couplings of the spins.", "Spin–orbit coupling takes the ground state's density of states at the Fermi level from 0.35 to 0.52 per eV per atom. So large a change may come from a sharp peak, and is then unreliable."]}}